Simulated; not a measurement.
{"formula": "Ag2Au4Zn", "space_group": "Cmmm", "property": "plasma frequency and Fermi velocity", "method": {"name": "r²SCAN", "program": "Our DFT code and BoltzTraP2 26.3.1", "known_error": "In our tests on 28 metals, its plasma frequencies missed the measured ones by 13% in the median and were mostly too high, most of all in the magnets Fe and FeSn, at 1.7 and 2.6 times the measured."}, "notes": ["BoltzTraP2 interpolated the bands from 5280 irreducible k-points. The sums over the Fermi surface are at 300 K, without spin–orbit coupling. The plasma frequency is Drude's, unscreened. All electrons are taken to have one mean free path λ, which isn't calculated. Correlations that make electrons heavier are left out."], "structure": {"cell": {"a": 2.898, "b": 28.995, "c": 2.868}, "sites": [["Ag", "4i", 0, 0.2087, 0], ["Au", "4i", 0, 0.0621, 0], ["Au", "4j", 0, 0.3625, 0.5], ["Zn", "2c", 0.5, 0, 0.5]], "relaxed_in": "r²SCAN", "starting_structure": "a calculated one from the Alexandria database"}, "values": {"plasma_frequency_eV": 7.65, "rms_fermi_velocity_1e5_m_per_s": 12.2, "resistivity_times_mean_free_path_1e-16_ohm_m2": 10.6, "lowest_plasma_frequency_eV": 6.76, "highest_plasma_frequency_eV": 8.25, "resistivity_times_mean_free_path_along_best_axis_1e-16_ohm_m2": 9.23, "resistivity_times_mean_free_path_along_worst_axis_1e-16_ohm_m2": 14.3}, "ground_state": {"method": "r²SCAN", "program": "our DFT code", "energy_above_hull_meV_per_atom": 60, "magnetic_order": "none"}, "repeats": [{"of": "a sum over the Fermi surface", "report": ["Fermi surface at 300 K, on the structure that our DFT code relaxed, by BoltzTraP2 on VASP's bands in r²SCAN without spin–orbit coupling.", "The plasma frequency is 8.27 eV along c, 7.87 along a and 6.76 along b, with a root mean square of 7.66. The root-mean-square velocity is 12.2 × 10⁵ m/s. On its own k-mesh and at 300 K, this sum has 0.26 states per eV and atom at the Fermi level.", "With one mean free path for all electrons, the resistivity times that path is 9.23 × 10⁻¹⁶ Ω m² along c, 9.60 along a and 14.3 along b, with a harmonic mean of 10.6.", "Each run chooses its own uniform k-mesh, which here has 36,288 points, so part of any difference from another run may be the mesh's."], "run_times": {"this_calculation": ["BoltzTraP2, band interpolation and Boltzmann transport, 4 runs (7 atoms, 7 bands): from 11 s (320 irreducible k-points) to 28 s (2,006 irreducible k-points) on 4 vCPUs (AMD EPYC), summing to 70 s.", "BoltzTraP2, band interpolation and Boltzmann transport (7 atoms, 7 bands, 5,280 irreducible k-points): 99 s on 32 vCPUs (AMD EPYC)."]}}], "notes_on_the_results": {"notes": ["The plasma frequency is 8.25 eV along c, 7.85 along a and 6.76 along b, with a root mean square of 7.65. On their own k-mesh, these sums have 0.26 states per eV and atom at the Fermi level.", "The resistivity times λ is 9.23 × 10⁻¹⁶ Ω m² along c, 9.62 along a and 14.3 along b, with a harmonic mean of 10.6."]}, "run_times": {"this_property": ["Our DFT code, r²SCAN single point with band energies (7 atoms, 360 k-points, bands at 127 k-points): 20 s on 4 vCPUs (AMD EPYC).", "Our DFT code, r²SCAN single point with band energies, 13 runs (7 atoms, 360 k-points): from 13 s (bands at 1,056 k-points) to 25 s (bands at 320 k-points) on 16 vCPUs (Intel Xeon), summing to 3.9 min.", "BoltzTraP2, band interpolation and Boltzmann transport, 4 runs (7 atoms, 7 bands): from 14 s (320 irreducible k-points) to 24 s (2,006 irreducible k-points) on 4 vCPUs (Intel Xeon), summing to 73 s.", "BoltzTraP2, band interpolation and Boltzmann transport (7 atoms, 7 bands, 5,280 irreducible k-points): 1.7 min on 32 vCPUs (Intel Xeon).", "Together these used 2.0 vCPU-hours."]}}